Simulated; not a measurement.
{"formula": "Ti3Nb2", "space_group": "I4/mmm", "property": "orbital make-up of the electronic states", "method": {"name": "r²SCAN, with Löwdin's projections of the states", "program": "our DFT code", "known_error": "In our tests on 61 crystals, our DFT code and VASP agreed within 0.05 eV on a centre and 1 point on a share nine times in ten, but another choice of orbitals often changes a share by 10 to 60% of itself, and typically moves a centre by 0.1 eV, or by 0.3 for an early metal's d and 0.7 for a metal's p."}, "notes": ["Our DFT code projects the states on free atoms' orbitals, made orthogonal by Löwdin's method, and our own script averages over energy, so counts and shares are approximate.", "A shell's centre is the mean energy of the middle 80% of its filled states, over all its element's atoms, and its marks are the means around their 10% and 90% points. Its count includes its share of the bonds, so a formally empty shell has one too.", "Energies are from the Fermi level, and states are counted down to −17 eV. A shell may have gaps between its marks, so its centre is a mean and needn't be a level. Weight in a distant band can pull a mark far out, and the centre too.", "Densities of states are of both spins, and are converged to about 5%, except beside narrow peaks and in dips. Those at the Fermi level are averaged over about 0.1 eV, so beside a steep edge they take in its tail.", "The rest of the states lies in shells that aren't named, such as most elements' outer s, or in no orbital, as between the atoms. Most metals' empty p shells aren't projected on, so their neighbours' counts and shares take in part of that weight."], "caution": "The crystal's structure or ground state is in some doubt; see the notes after the results.", "values": {"filled_shells": {"Ti 3d": {"electrons_per_atom": 2.8, "centre_eV": -1.2, "lower_mark_eV": -2.6, "upper_mark_eV": -0.2}, "Nb 4d": {"electrons_per_atom": 4.5, "centre_eV": -1.54, "lower_mark_eV": -2.9, "upper_mark_eV": -0.4}}, "states_at_the_fermi_level_per_eV_per_atom": 1.21, "mean_states_per_eV_per_atom_in_ranges_from_the_fermi_level": {"−1.5 to 0 eV": 1.49, "−0.3 to 0 eV": 1.43, "0 to 0.3 eV": 1.27, "0 to 1.5 eV": 0.98}, "shares_at_the_fermi_level_percent": {"Ti 3d": 53, "Nb 4d": 31, "the rest": 17}, "states_at_the_fermi_level_per_eV_per_atom_of_its_element": {"Ti 3d": 1.07, "Nb 4d": 0.92}}, "structure": {"cell": {"a": 3.334, "c": 15.979}, "sites": [["Ti", "2a", 0, 0, 0], ["Ti", "4e", 0, 0, 0.1964], ["Nb", "4e", 0, 0, 0.3998]], "relaxed_in": "r²SCAN", "starting_structure": "a calculated one from the Alexandria database"}, "ground_state": {"method": "r²SCAN", "program": "our DFT code", "energy_above_hull_meV_per_atom": 78, "magnetic_order": "antiferromagnetic"}, "notes_on_the_results": {"notes": ["Within 1.5 eV of the Fermi level the density of states, per eV and atom and averaged over about 0.1 eV, is highest (1.79) at −1.05 eV. It stays above half of that from −1.53 to +0.97 eV, which reaches beyond those 1.5 eV. Within 1.5 eV of the Fermi level it is lowest (0.33) at the upper end of that range.", "The remaining notes are on the crystal's structure and ground state.", "Only some starts reach its moments, and DFT often gives such a metal moments that the real one lacks, so this one's may not be real.", "In its magnetic order, a distortion strains the crystal by up to 0.3%, which is averaged out in the structure that is given."]}, "run_times": {"this_property": ["Our DFT code, r²SCAN single point with density of states (10 atoms, 8×8×8 k-mesh, 3,150-point k-mesh for the density of states, spin-polarised): 56 s on 16 vCPUs (AMD EPYC)."]}}